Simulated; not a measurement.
{"formula": "SnVTe4", "space_group": "C2/m", "property": "orbital make-up of the electronic states", "method": {"name": "r²SCAN+rVV10, with Löwdin's projections of the states", "program": "our DFT code", "known_error": "In our tests on 61 crystals, our DFT code and VASP agreed within 0.05 eV on a centre and 1 point on a share nine times in ten, but another choice of orbitals often changes a share by 10 to 60% of itself, and typically moves a centre by 0.1 eV, or by 0.3 for an early metal's d and 0.7 for a metal's p."}, "notes": ["Our DFT code projects the states on free atoms' orbitals, made orthogonal by Löwdin's method, and our own script averages over energy, so counts and shares are approximate.", "A shell's centre is the mean energy of the middle 80% of its filled states, over all its element's atoms, and its marks are the means around their 10% and 90% points. Its count includes its share of the bonds, so a formally empty shell has one too.", "Energies are from the Fermi level, and states are counted down to −17 eV. A shell may have gaps between its marks, so its centre is a mean and needn't be a level. Weight in a distant band can pull a mark far out, and the centre too.", "Densities of states are of both spins, and are converged to about 5%, except beside narrow peaks and in dips. Those at the Fermi level are averaged over about 0.1 eV, so beside a steep edge they take in its tail.", "The rest of the states lies in shells that aren't named, such as most elements' outer s, or in no orbital, as between the atoms. Most metals' empty p shells aren't projected on, so their neighbours' counts and shares take in part of that weight.", "These states are calculated without spin–orbit coupling, which would split Sn 5p and Te 5p.", "The remaining notes are on the crystal's structure and ground state.", "r²SCAN+rVV10 can give a metal moments that are too large, or that the real one lacks, and can choose the wrong order."], "values": {"filled_shells": {"Sn 5s": {"electrons_per_atom": 1.5, "centre_eV": -7.28, "lower_mark_eV": -12.0, "upper_mark_eV": -2.8}, "Sn 5p": {"electrons_per_atom": 2.2, "centre_eV": null, "lower_mark_eV": null, "upper_mark_eV": -1.3}, "V 3d": {"electrons_per_atom": 3.8, "centre_eV": -1.45, "lower_mark_eV": -3.8, "upper_mark_eV": -0.3}, "Te 5s": {"electrons_per_atom": 1.8, "centre_eV": -10.86, "lower_mark_eV": -12.0, "upper_mark_eV": -7.1}, "Te 5p": {"electrons_per_atom": 4.3, "centre_eV": -2.37, "lower_mark_eV": -4.8, "upper_mark_eV": -0.6}}, "states_at_the_fermi_level_per_eV_per_atom": 0.46, "mean_states_per_eV_per_atom_in_ranges_from_the_fermi_level": {"−1.5 to 0 eV": 0.9, "−0.3 to 0 eV": 0.82, "0 to 0.3 eV": 0.37, "0 to 1.5 eV": 0.42}, "shares_at_the_fermi_level_percent": {"Te 5p": 70, "V 3d": 24, "Sn 5p": 2, "Te 5s": 1, "Sn 5s": 1, "the rest": 2}, "states_at_the_fermi_level_per_eV_per_atom_of_its_element": {"Sn 5s": 0.018, "Sn 5p": 0.069, "V 3d": 0.66, "Te 5s": 0.008, "Te 5p": 0.48}}, "structure": {"cell": {"a": 13.092, "b": 3.78, "c": 7.239, "beta": 100.79}, "sites": [["Sn", "2a", 0, 0, 0], ["V", "2d", 0, 0.5, 0.5], ["Te", "4i", 0.1252, 0, 0.3814], ["Te", "4i", 0.3671, 0, 0.1603]], "relaxed_in": "r²SCAN+rVV10", "starting_structure": "a calculated one from the Alexandria database"}, "ground_state": {"method": "r²SCAN+rVV10", "program": "our DFT code", "energy_above_hull_meV_per_atom": 92, "magnetic_order": "antiferromagnetic"}, "notes_on_the_results": {"notes": ["Part of Sn 5p lies far down, among the s bands, which pull its lower mark down to −11.2 eV, and can pull its centre too, which comes out at −4.62 eV, so neither is given as a value.", "Within 1.5 eV of the Fermi level the density of states, per eV and atom and averaged over about 0.1 eV, is highest (1.14) at −1.40 eV. It stays above half of that from −2.83 to −0.08 eV, which reaches beyond those 1.5 eV. Within 1.5 eV of the Fermi level it is lowest (0.25) at +0.90 eV."]}, "run_times": {"this_property": ["Our DFT code, r²SCAN+rVV10 single point with density of states (12 atoms, 300 k-points, 1,620-point k-mesh for the density of states, spin-polarised): 2.7 min on 16 vCPUs (Intel Xeon)."]}}